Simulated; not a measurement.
{"formula": "NbAs2", "space_group": "C2/m", "property": "Seebeck coefficient against doping and temperature", "of": {"carriers": "holes"}, "method": {"name": "Boltzmann equation at a constant relaxation time, on r²SCAN's bands with spin–orbit coupling", "program": "The DFT code and BoltzTraP2 26.3.1", "known_error": "In our tests on six undoped semimetals at 300 K, it had the wrong sign in four, and missed the measured coefficients by 9 to 177 μV/K. In later tests with the DFT code on ScAs and WSi₂, whose bands overlap by over 1 eV, it had the right signs, and missed their small coefficients by up to 7 μV/K. Our only test on a doped crystal whose bands overlap by over 0.1 eV in r²SCAN was Cu₃SbSe₄, which is really a semiconductor, and there it missed measured coefficients by up to 340 μV/K."}, "notes": ["BoltzTraP2 interpolated the bands from 635 k-points that symmetry leaves distinct, and misses further points near the edges by about 2 meV.", "Each mass is that of one parabolic band with as many holes and the same conductivity or Seebeck coefficient. Those are of the holes alone, and count the undoped crystal's own among them.", "The values without an axis are for grains of all orientations side by side. In so low a symmetry the axes are the conductivity's principal ones, which are found anew at each doping and temperature.", "While one sign of carrier conducts, the coefficient depends on how the relaxation time changes with energy, and not on its length. The second set of values has scattering in proportion to the density of states, which in doped crystals missed measurements by more, nearly always falling short, and sometimes had the wrong sign. Among undoped semimetals it had the measured sign in CoSi, NbP, NbAs, TaAs and ScAs, but on r²SCAN's bands not in Fe₂VAl.", "Doping only moves the Fermi level in the static crystal's bands, which is crude at 10²¹ per cm³. Phonon drag and polarons are left out, and whether the crystal can be so doped or so heated isn't calculated."], "caution": "Some of these results are doubtful; see the notes after them.", "values": {"net_doping_per_cm3": [1e+18, 1e+19, 1e+20, 1e+21], "seebeck_coefficient_microvolt_per_K": {"300 K": [2, 4, 22, 35], "600 K": [-11, -9, 11, 62], "900 K": [-20, -18, -3, 71]}, "seebeck_coefficient_with_scattering_by_density_of_states_microvolt_per_K": {"300 K": [-46, -46, -38, 20], "600 K": [-47, -46, -42, 21], "900 K": [-43, -42, -40, 4]}, "seebeck_coefficient_by_axis_microvolt_per_K": {"best conducting": {"300 K": [-18, -16, -2, 39], "600 K": [-37, -36, -18, 64], "900 K": [-50, -49, -35, 69]}, "second": {"300 K": [9, 11, 28, 34], "600 K": [-2, 0, 20, 62], "900 K": [-10, -8, 7, 75]}, "third": {"300 K": [35, 38, 57, 32], "600 K": [32, 34, 52, 58], "900 K": [28, 29, 43, 70]}}, "conductivity_over_relaxation_time_1e18_per_ohm_m_s": {"300 K": [21, 21, 22, 52], "600 K": [28, 28, 28, 51], "900 K": [37, 37, 37, 52]}, "conductivity_over_relaxation_time_by_axis_1e18_per_ohm_m_s": {"best conducting": {"300 K": [30, 30, 29, 60], "600 K": [39, 39, 37, 60], "900 K": [51, 51, 49, 61]}, "second": {"300 K": [20, 20, 22, 51], "600 K": [27, 27, 27, 51], "900 K": [35, 35, 35, 52]}, "third": {"300 K": [14, 14, 16, 44], "600 K": [19, 19, 21, 43], "900 K": [26, 26, 26, 44]}}, "undoped_seebeck_coefficient_microvolt_per_K": {"300 K": 2, "600 K": -11, "900 K": -20}, "undoped_seebeck_coefficient_with_scattering_by_density_of_states_microvolt_per_K": {"300 K": -46, "600 K": -47, "900 K": -43}, "undoped_seebeck_coefficient_by_axis_microvolt_per_K": {"best conducting": {"300 K": -18, "600 K": -38, "900 K": -50}, "second": {"300 K": 9, "600 K": -2, "900 K": -10}, "third": {"300 K": 35, "600 K": 31, "900 K": 28}}, "undoped_conductivity_over_relaxation_time_1e18_per_ohm_m_s": {"300 K": 21, "600 K": 28, "900 K": 37}, "undoped_conductivity_over_relaxation_time_by_axis_1e18_per_ohm_m_s": {"best conducting": {"300 K": 30, "600 K": 39, "900 K": 51}, "second": {"300 K": 20, "600 K": 27, "900 K": 35}, "third": {"300 K": 14, "600 K": 19, "900 K": 26}}, "undoped_carriers_of_each_sign_per_cm3": {"300 K": 9.9e+19, "600 K": 1.6e+20, "900 K": 2.5e+20}, "fermi_level_below_the_valence_band_top_eV": {"300 K": [0.08, 0.09, 0.11, 0.26], "600 K": [0.07, 0.07, 0.09, 0.25], "900 K": [0.06, 0.06, 0.08, 0.23]}, "conductivity_mass_in_electron_masses": {"300 K": [0.29, 0.3, 0.34, 0.55], "600 K": [0.4, 0.4, 0.42, 0.57], "900 K": [0.49, 0.49, 0.5, 0.62]}, "seebeck_mass_in_electron_masses": {"300 K": [1.0, 1.0, 1.2, 1.2], "600 K": [1.2, 1.2, 1.2, 1.3], "900 K": [1.3, 1.3, 1.3, 1.3]}, "highest_power_factor_over_relaxation_time_1e10_W_per_m_K2_s": {"300 K": 7.2, "600 K": 20, "900 K": 26}, "doping_at_that_power_factor_per_cm3": {"300 K": 6e+20, "600 K": 1e+21, "900 K": 1e+21}, "seebeck_coefficient_at_that_power_factor_microvolt_per_K": {"300 K": 44, "600 K": 62, "900 K": 71}, "overlap_of_these_bands_eV": 0.19}, "structure": {"cell": {"a": 9.375, "b": 3.416, "c": 7.841, "beta": 119.47}, "sites": [["Nb", "4i", 0.1573, 0, 0.1966], ["As", "4i", 0.1406, 0, 0.5286], ["As", "4i", 0.4052, 0, 0.1051]], "relaxed_in": "r²SCAN", "starting_structure": "a measured one from the Crystallography Open Database"}, "ground_state": {"method": "r²SCAN", "program": "dft", "energy_above_hull_meV_per_atom": 0, "magnetic_order": "none"}, "notes_on_the_results": {"notes": ["The undoped crystal's own electrons and holes change the coefficient by 10 μV/K or more up to 10²⁰ per cm³ at 300 K, up to 10²¹ at 600 K and up to 10²¹ at 900 K, and the second set's often at heavier doping and lower temperature too. Those values, of which some even have their sign reversed, hang on the overlap, and on giving electrons and holes the same relaxation time. r²SCAN can close a real gap. HSE06 gives these bands no gap.", "The bands have an overlap of 0.19 eV, against an overlap of 0.23 eV without spin–orbit coupling. A narrow gap or an overlap can change much with the method, and these results with it.", "Within 0.3 eV of their top, the valence bands have maxima at a point near k = (0.66, 0.09, −0.77) (4 valleys), at the zone-boundary point k = (1, 0, −0.5) (one valley, 0.04 eV lower), at a point near k = (0.01, 0.04, −0.5) (2 valleys, 0.25 eV lower) and at a point near k = (0.93, 0, −0.79) (2 valleys, 0.27 eV lower). Here k is in the reciprocal axes of the conventional cell. Valleys with a barrier of under 15 meV between them count as one.", "If the real crystal has a gap, even HSE06 may leave it too narrow or closed, since the structure was relaxed without one, which can move the bonds that set it.", "The undoped values hang on the overlap, and the coefficient above all on the assumption that electrons and holes have the same relaxation time. At 300 K the two sets disagree even in its sign, so the bands alone don't settle it.", "The highest power factor is sought among the dopings of 10¹⁷ to 10²¹ per cm³ that give the coefficient the carriers' own sign, and leave the Fermi level within 0.5 eV of the overlap. At 600 and 900 K it is still rising at one of those limits. At 300, 600 and 900 K its coefficient is under 100 μV/K in size, so the carriers' own conduction of heat would leave a poor thermoelectric."]}, "run_times": {"this_property": ["r²SCAN+SOC single point with band energies, 3 runs (6 atoms, 480 k-points): from 18 s (bands at 112 k-points) to 29 s (bands at 267 k-points) on 16 vCPUs (AMD EPYC), summing to 74 s.", "BoltzTraP2, band interpolation and Boltzmann transport (6 atoms, 6 bands, 635 irreducible k-points): 9 s on 4 vCPUs (Intel Xeon).", "BoltzTraP2, band interpolation and search for valleys (6 atoms, 6 bands, 635 irreducible k-points): 8 s on 4 vCPUs (Intel Xeon).", "Together these used 21 vCPU-minutes."]}}